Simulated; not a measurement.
{"formula": "Tc", "space_group": "P6_3/mmc", "property": "the elastic constants, and the bulk, shear and Young's moduli", "method": {"name": "small strains, starting from the crystal as relaxed in PBE", "program": "our DFT code", "run_in": "PBE", "as_run": ["Our DFT code strained the relaxed crystal, in PBE."], "in_general": "The cell is strained slightly along each independent direction, its atoms are relaxed, and the elastic constants are read from the stresses, in the ground state's own method and magnetic order. The moduli are Hill's means for a dense polycrystal at 0 K. They say how a perfect crystal gives at first, and nothing of when it yields or breaks. Our DFT code, VASP or ABINIT gives the forces and stresses, and our own scripts fit the constants to them. Outside our DFT code they also relax the atoms, and they correct VASP's stress for its cutoff."}, "notes": ["Our DFT code strained the relaxed crystal, in PBE."], "values": {"bulk_modulus_in_GPa": 299, "shear_modulus_in_GPa": 135, "Young's_modulus_in_GPa": 352}, "structure": {"cell": {"a": 2.752, "c": 4.402}, "sites": [["Tc", "2c", "1/3", "2/3", 0.25]], "relaxed_in": "PBE", "starting_structure": "a measured one from the Crystallography Open Database"}, "notes_on_the_results": {"notes": ["Elastic constants in GPa (atoms relaxed under strains of about 2%, x along a and y in the plane of a and b): C₁₁ = 486, C₁₂ = 229, C₁₃ = 179, C₃₃ = 547, C₄₄ = 122.", "A polycrystal, by Hill's mean: bulk modulus 299 GPa, shear modulus 135 GPa, Young's modulus 352 GPa, Poisson's ratio 0.30."]}, "run_times": {"this_calculation": ["Our DFT code, PBE relaxation in a fixed cell for the elastic constants, 2 runs (2 atoms, 17,100 k-points, 1 step): 7 to 8 s each on 4 vCPUs (AMD EPYC).", "Our DFT code, PBE relaxation in a fixed cell for the elastic constants, 2 runs (2 atoms, 17,100 k-points, 7 steps): 43 to 64 s each on 16 vCPUs.", "Together these used 30 vCPU-minutes."]}}